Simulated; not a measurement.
{"formula": "Co3Fe(PO4)4", "space_group": "Pm", "property": "band gap and magnetic moments under pressure", "method": {"name": "r²SCAN+U (U = 2.3 eV on Co and 2.5 eV on Fe), from cells of slightly less and more volume with the shape and atoms relaxed, at 0 K", "program": "dft", "known_error": "In our tests of r²SCAN on nine mostly stiff crystals without moments, the gap's dE/d ln V was on average 1.0 eV from the measured one and its dE/dP 7 meV per GPa, though a soft crystal's error per GPa can be many times that, and those tests say nothing of a magnet's slopes."}, "notes": ["The remaining notes are on the crystal's structure and ground state.", "In our tests on oxides, the gap in r²SCAN with a U missed measured ones by 0.5 eV on average, and was about as often too wide as too narrow.", "r²SCAN+U can choose the wrong magnetic order, or give one to a crystal that really has none."], "caution": "Some of these results are doubtful; see the notes after them.", "structure": {"cell": {"a": 4.801, "b": 5.819, "c": 9.661, "beta": 90.58}, "sites": [["Co", "1a", 0, 0, 0], ["Co", "1a", 0.403, 0, 0.503], ["Co", "1b", 0.4965, 0.5, 0.9616], ["Fe", "1b", 0.8954, 0.5, 0.4597], ["P", "1a", 0.5581, 0, 0.8251], ["P", "1a", 0.8469, 0, 0.3236], ["P", "1b", 0.0639, 0.5, 0.1368], ["P", "1b", 0.3376, 0.5, 0.6406], ["O", "1a", 0.1598, 0, 0.353], ["O", "1a", 0.2457, 0, 0.8523], ["O", "1a", 0.5996, 0, 0.668], ["O", "1a", 0.8007, 0, 0.1673], ["O", "1b", 0.1105, 0.5, 0.2921], ["O", "1b", 0.2898, 0.5, 0.7969], ["O", "1b", 0.6467, 0.5, 0.6132], ["O", "1b", 0.7503, 0.5, 0.1073], ["O", "2c", 0.2129, 0.2933, 0.0666], ["O", "2c", 0.1849, 0.2945, 0.5693], ["O", "2c", 0.7108, 0.2063, 0.8935], ["O", "2c", 0.6979, 0.2059, 0.3947]], "relaxed_in": "r²SCAN+U (U = 2.3 eV on Co and 2.5 eV on Fe)", "starting_structure": "a calculated one from the Materials Project"}, "values": {"gap_slope_with_pressure_meV_per_GPa": null, "gap_slope_with_log_volume_eV": null, "least_direct_gap_slope_with_log_volume_eV": -1.0, "log_moment_slope_with_log_volume": 0.03, "hydrostatic_bulk_modulus_GPa": 60.2}, "ground_state": {"method": "r²SCAN+U", "program": "dft", "energy_above_hull_meV_per_atom": 44, "band_gap_eV": 1.54, "magnetic_order": "ferrimagnetic", "kind_of_order_is_decided_in_this_method": false}, "notes_on_the_results": {"notes": ["With 2% less and more volume (steps of 0.02 in ln V), and the shape and atoms relaxed, in the same magnetic order, the pressure changes by +1.24 and −1.16 GPa, which is a bulk modulus of 60.2 GPa. Each 1% of volume changes a by 0.29%, b by 0.49% and c by 0.22%, and the angles too.", "The r²SCAN+U gap changes by −11 meV when squeezed and by −14 meV when stretched. Those make no single slope, as the bottom of the conduction bands moves to another k-point when stretched. The squeezed side alone gives a dE/d ln V of 0.54 eV and the stretched side −0.70, and neither counts as a result.", "The least direct gap changes by +18 meV when squeezed and by −22 meV when stretched, so its dE/d ln V is −1.00 eV and its dE/dP is 16.6 meV per GPa.", "The integral of the spin density's size, which is 0.67 μB per atom, changes by −0.06% when squeezed and by +0.05% when stretched, so d ln m/d ln V is 0.03. The net moment doesn't change.", "A slope of under 1 eV in the volume is within the method's error, so even its sign is unsure.", "The remaining notes are on the crystal's structure and ground state.", "The magnetic order is undecided, since the lowest states are too close to rank with confidence."]}, "run_times": {"this_property": ["r²SCAN+U relaxation in a fixed cell, 7 runs (24 atoms, 144 k-points, spin-polarised): from 60 s (2 steps) to 3.3 min (6 steps) on 16 vCPUs (AMD EPYC), summing to 16 min.", "r²SCAN+U single point with band energies, 3 runs (24 atoms, 144 k-points, spin-polarised): from 48 s (bands at 46 k-points) to 53 s (bands at 66 k-points) on 16 vCPUs (AMD EPYC), summing to 2.5 min.", "Together these used 4.8 vCPU-hours."]}}